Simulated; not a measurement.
{"film": "amorphous Ga–Zn oxide (Ga:Zn = 1:5)", "defect": "one added H", "series": "Added H atoms in amorphous Ga–Zn oxide (Ga:Zn = 1:5), from site to site", "method": "Plane-wave PAW DFT in our DFT code, at the one k-point (¼, ¼, ¼) and at the film's own fixed lattice. r²SCAN found the structures, with the middle of a smooth cutoff at 330 eV in the searches and then at 540 eV. HSE06, DD-PBE0 and HISS are single points at those structures, at 510 eV. DD-PBE0 has 1/ε∞ = 0.288 of exact exchange, by the film's calculated ε∞, and HISS is a double range-separated hybrid. An even number of electrons was relaxed without spin, and then tested for a lower magnetic state in r²SCAN, but in the hybrids only at saddles with a narrow gap. \"HSE06, relaxed\" is no single point, but has each structure converged again in HSE06. At each charge DFT relaxed starting structures about the site, and for a full shell that stayed there a learned potential proposed more. The lowest form at the site was taken, which needn't be the lowest in the cell. Where hops were searched, it then settled, step by step, into any lower minimum that it reaches with its electrons kept, either over less than 0.2 eV or, if that minimum is no hop away, by a way no higher than its lowest hop. Values are for the settled form unless they say otherwise. H was searched throughout one sphere, of radius 3.5 Å about an O, so its forms lie at different places. At +1 it's a hydroxyl. At −1 it was searched as H⁻ on metal, and separately as a hydroxyl beside two electrons that metals trap within 4.2 Å of the H, and a level takes the lower of those in each method unless it says otherwise. That second search mostly began by drawing two metals together as the O between them made way. It had no learned potential, hops or settling, so how fast its form arises is unknown, and charge 0 wasn't started from it. A formation energy has the Fermi level at the conduction edge, counts O from ½O₂ and H from ½H₂ at rest, and has Kumagai and Oba's correction for a charge's images. A level (q/q′) is the Fermi level at which those charges tie. Levels are counted from the same method's conduction edge in the perfect cell, with its atoms at rest, so a negative one is in the gap and a positive one in the band. That edge is at Γ, from a 2×2×2 mesh. Electrons that spread over more than a quarter of the atoms are the band's, and give no value. Atoms' shares and charges, lengths and harmonic wavenumbers are r²SCAN's. A free energy adds the ideal gas and three modes for each atom that comes or goes, and no other change in the film's vibrations or edges. To see whether the glass itself had relaxed, each full shell's form was undone, with any missing O put back in the best of up to 25 holes. A form one hop away wasn't, and may include such a gain. It's the end of one of the lowest few hops, and others may end lower. In, Ga and Zn count as bonded to O within 2.65, 2.35 and 2.5 Å, and to H within 2.45, 2.2 and 2.25. A bond to O is broken or made if it passes that by 0.15 Å on both sides. Coordinates are in Å from the O, the vacant site, the H or the middle of two H.", "film's_making": "The film is modelled by 7 cubic, periodic and stoichiometric cells of 150 atoms, with no surface and no hydrogen of their own. A learned potential cooled each from a melt, at 30 K/ps from 1,900 to 700 K, at no pressure. Most compositions were cooled more slowly, but those like this one then tend to crystallise. 1 more of this film's cells was dropped for beginning to crystallise. r²SCAN relaxed the cells to zero pressure, though a cube keeps a shear stress of about 1 GPa, and aged them: it put a vacancy (neutral, and +2) or a proton at each O, or a hydride beside each metal atom, relaxed, undid that and relaxed again, and kept any form that was over 0.04 eV lower with no O–O or metal–metal bond. A wider search can still find lower ones. A sputtered or ALD film isn't made so, and its structure may differ.", "known_errors": "At 34 sites r²SCAN's search was repeated with twice the effort and another seed. Of their 60 forms, 49 kept their energy within 0.05 eV. Seven came out lower, by up to 0.4 eV (about 30% of r²SCAN's gap), and four higher, by up to 0.75. Forms in five compositions were relaxed again in cells eight times as large, in r²SCAN at the lower cutoff and with no new search. Some bare vacancies then gave their electrons to the band, and fell by 0.4 to 1.5 eV (30% of r²SCAN's gap or more), so the small cell can hold forms that a film wouldn't. They were all three neutral ones whose filled level lay within 0.3 eV of the conduction edge, three of 13 from there to 0.7, and seven of nine at +1 within 0.6, but none of 13 deeper forms. With electrons kept at the defect, 39 levels moved by 0.05 eV (root mean square; 4% of that gap), and 81 formation energies by 0.06, but 20 others, in which more than five atoms move over 0.5 Å, by 0.18 (15%). At the same structures, 16 r²SCAN levels differed in VASP by 0.04 eV, and 40 formation energies by 0.07 (root mean squares; 3 and 5% of the gap). From each method's conduction edge, 29 levels lay on average 0.57 eV higher in r²SCAN than in the RPA with G₀W₀'s edge, and 0.40 higher in HSE06 (19 and 14% of G₀W₀'s gap). DD-PBE0's and HISS's differed from the RPA's by 2 and 5% of it (root mean squares), though their gaps are 17% wider. Those tests were made before the hydroxyl was searched at −1. With about twice the starts its energy stayed within 0.05 eV at 17 of 24 sites, fell at six, by up to 0.3 eV (about 25% of r²SCAN's gap), and rose at one, by 0.4. A site then also starts from the whole cell's other minima, which lowered about one in eight, by a median of 0.3 eV and up to 1.2. Others may be missed by as much. In cells eight times as large, 20 forms with two electrons trapped beside one H were relaxed again too. Five of the nine whose filled level lay over r²SCAN's conduction edge or within 0.3 eV of it gave them to the band, but none of 11 deeper ones. With their electrons kept, their levels moved by 0.05 eV (root mean square; 3% of r²SCAN's gap). With the hydroxyl, 13 r²SCAN levels differed in VASP by 0.02 eV (2% of the gap), and 11 lay on average 0.57 eV over the RPA's, HSE06's 0.36 over, DD-PBE0's 0.04 under and HISS's 0.06 over (19, 12, 1 and 2% of G₀W₀'s gap). The correction for images puts its whole charge at the H, which by a model of two point charges lowers its level by about 0.02 eV.", "lab_check": "We found no measured thermodynamic level or formation energy of this defect in an amorphous film, so those and their trends with composition are unchecked. r²SCAN and HSE06 make H a shallow donor in crystalline ZnO, In₂O₃ and β-Ga₂O₃, as H or muonium is observed to be, while DD-PBE0 and HISS put its (+1/−1) level 0.3 eV under β-Ga₂O₃'s conduction edge. In dense amorphous InGaZnO₄ each method makes the lowest H⁺ stabler than the lowest H⁻ up to the conduction edge, in all eight cells, and in HSE06 no neutral atom was stable at any of 58 sites, as measured carriers and muons imply. A hydroxyl beside two trapped electrons, which was searched after that check, is stabler than the cell's lowest H⁺ at the edge in one of them in DD-PBE0 and HISS, and in none in r²SCAN or HSE06. With no bar set, H⁻'s filled level there (at the 50 or so sites where it stood out from the valence band) was on average 27% shallower in HSE06 than a measured state that grows with H but may be OH's, and 3 to 6% deeper in HISS and DD-PBE0. Five of hydrogen's harmonic wavenumbers in crystalline ZnO and In₂O₃ were 5.3% from measured ones in r²SCAN (root mean square, with the stretches' anharmonicity taken out), which just misses our bar of 5%. HSE06's gap of amorphous InGaZnO₄ is 21% under measured ones, and DD-PBE0's and HISS's are 8 to 9% over.", "cell": {"atoms": "Ga12 Zn60 O78", "side_Å": 12.46, "film's_density_g/cm³": 5.27}, "site": "cell 4, site 96, an O that was chosen at random, apart from its cell's others", "cell's_gap_eV": {"r²SCAN": 1.33, "HSE06": 2.53, "DD-PBE0": 3.6, "HISS": 3.41, "HSE06, relaxed": 2.57}, "calculated_static_permittivity_in_the_correction": 11.1, "charges": [{"charge": "+1", "starting_structures": "54, of which 10 went to another place or bonding", "hydrogen_is": "a hydroxyl", "hydrogen": [{"nearest_O_Å": 0.987, "next_O_Å": 1.84, "between_those_O_Å": 2.83, "nearest_O's_metals": "Zn at 1.97 Å (4 O), Zn at 2.04 Å (4 O), Zn at 2.12 Å (5 O)", "Bader_charge_e": 0.6}], "from_the_chosen_site_Å": 3.31, "film's_change": {"furthest_move": "Zn by 1.03 Å", "move_over_0.5_Å": "1 Zn", "bonds_broken": "1 Zn–O", "bonds_made": "2 Zn–O"}, "atoms_within_3.5_Å_xyz": "H 0.00 0.00 0.00; O 0.28 -0.95 -0.06; O -0.56 1.76 -0.01; Zn -2.21 0.74 -0.37; Zn -1.22 -2.03 0.62; Zn 0.70 -1.24 -2.03; Zn 2.27 -0.85 0.66; O -2.17 -0.43 1.25; Zn 0.75 2.11 1.56; O 2.55 -0.93 -1.33; O -2.18 -0.19 -2.09; O 2.21 0.90 1.87; O 0.53 0.41 -3.20; Zn -1.17 -0.12 3.07; Zn -0.02 3.12 -1.20; O -0.65 1.70 2.90", "H's_wavenumbers_cm⁻¹": [3289, 1082, 940], "formation_energy_eV": {"r²SCAN": -0.62, "HSE06": -0.35, "DD-PBE0": 0.1, "HISS": 0.03, "HSE06, relaxed": -0.3}, "of_which_the_images'_correction_in_r²SCAN_eV": 0.14, "to_add_for_a_free_energy_eV": {"for its H, against 0.05 bar of H₂": {"100 °C": 0.45}}}, {"charge": "0", "searched_without": "any start from the hydroxyl beside trapped electrons, which with one electron may be a form too, and the lowest", "starting_structures": "2, of which 1 trapped their charge elsewhere in the film and 1 gave electrons to the conduction band", "no_form": "r²SCAN found none here, and the hybrids weren't tried."}, {"charge": "−1", "searched_as": "H⁻ on metal", "starting_structures": "45, of which 12 went to another place or bonding and 2 gave electrons to the conduction band", "hydrogen_is": "H on metal", "hydrogen": [{"nearest_O_Å": 2.482, "its_metals": "Zn at 1.54 Å (3 O), Zn at 2.02 Å (4 O)", "Bader_charge_e": -0.4}], "from_the_chosen_site_Å": 2.84, "film's_change": {"furthest_move": "O by 1.16 Å", "move_over_0.5_Å": "2 O", "bonds_broken": "2 Zn–O", "bonds_made": "1 Ga–O and 1 Zn–O"}, "atoms_within_3.5_Å_xyz": "H 0.00 0.00 0.00; Zn -1.07 0.07 1.11; Zn 1.05 1.03 -1.39; O 1.64 -0.92 -1.62; O -0.75 1.95 -1.51; Zn 1.66 1.17 1.77; Zn 2.01 -1.96 0.19; O 2.22 -0.68 1.65; O -0.62 -2.64 -1.17; O 2.09 2.09 0.00; Zn -1.74 0.52 -2.42; O 0.09 0.84 2.96; Ga 0.25 -1.74 -2.56; O -2.16 1.70 1.54; O -1.85 -1.09 2.35; Zn -0.63 3.36 -0.05; O -2.93 -0.83 -1.72", "H's_wavenumbers_cm⁻¹": [1818, 640, 477], "highest_filled_Kohn–Sham_level_with_over_8%_on_H,_where_near_or_over_the_valence_edge_eV": {"HSE06": -2.4, "DD-PBE0": -3.46, "HISS": -3.24, "HSE06, relaxed": -2.43}, "formation_energy_eV": {"r²SCAN": 1.09, "HSE06": 0.92, "DD-PBE0": 0.47, "HISS": 0.64, "HSE06, relaxed": 0.9}, "of_which_the_images'_correction_in_r²SCAN_eV": 0.12, "to_add_for_a_free_energy_eV": {"for its H, against 0.05 bar of H₂": {"100 °C": 0.29}}}, {"charge": "−1", "searched_as": "a hydroxyl beside two trapped electrons", "starting_structures": "87, of which 24 gave electrons to the conduction band, 18 went to another place or bonding and 1 trapped their charge elsewhere in the film", "hydrogen_is": "a hydroxyl", "hydrogen": [{"nearest_O_Å": 0.983, "next_O_Å": 2.12, "between_those_O_Å": 3.09, "nearest_O's_metals": "Ga at 1.86 Å (4 O), Zn at 2.05 Å (4 O)", "Bader_charge_e": 0.62}], "trapped_electrons": {"of_the_highest_filled_level": "Ga with 3 O has 23% (and gains 0.79 e), Zn with 3 O has 18% (and gains 0.33 e)", "closest_of_those_metals": "Ga–Zn at 2.42 Å, against 4.29 in the perfect film"}, "from_the_chosen_site_Å": 3.01, "film's_change": {"furthest_move": "Ga by 2.47 Å", "move_over_0.5_Å": "1 Ga and 1 Zn", "bonds_broken": "2 Ga–O and 1 Zn–O", "bonds_made": "1 Ga–O"}, "atoms_within_3.5_Å_xyz": "H 0.00 0.00 0.00; O -0.40 0.69 -0.58; O 1.12 -1.14 1.39; Ga -1.13 2.02 0.50; O -1.49 -1.88 -0.38; Zn -2.12 -0.23 -1.20; O 1.18 -1.91 -1.65; Zn 2.16 -0.16 -1.79; O 2.73 0.97 -0.20; O -2.06 1.19 1.88; Zn 1.78 -2.46 0.20; Zn 2.66 -0.06 1.59; O 0.28 2.79 1.43; Zn 1.83 2.69 0.15; Ga -0.35 -3.01 -1.39", "H's_wavenumbers_cm⁻¹": [3431, 1027, 860], "trapped_electrons'_Kohn–Sham_level_eV": {"r²SCAN": -0.36, "HSE06": -1.04, "DD-PBE0": -1.98, "HISS": -1.55, "HSE06, relaxed": -1.08}, "formation_energy_eV": {"r²SCAN": 1.01, "HSE06": 0.83, "DD-PBE0": 0.45, "HISS": 0.76, "HSE06, relaxed": 0.81}, "of_which_the_images'_correction_in_r²SCAN_eV": 0.13, "to_add_for_a_free_energy_eV": {"for its H, against 0.05 bar of H₂": {"100 °C": 0.45}}, "relaxed_at_+1,_in_r²SCAN_at_the_lower_cutoff": {"over_the_form_given_at_+1_eV": 1.0, "film's_furthest_atom_from_its_first_place_Å": 2.14}}], "level_(+1/−1)_from_the_conduction_edge_eV": {"r²SCAN": 0.81, "HSE06": 0.59, "DD-PBE0": 0.17, "HISS": 0.3, "HSE06, relaxed": 0.56}, "that_level_with_each_form_at_−1_eV": {"searched as H⁻ on metal": {"r²SCAN": 0.85, "HSE06": 0.64, "DD-PBE0": 0.19, "HISS": 0.3, "HSE06, relaxed": 0.6}, "searched as a hydroxyl beside two trapped electrons": {"r²SCAN": 0.81, "HSE06": 0.59, "DD-PBE0": 0.17, "HISS": 0.36, "HSE06, relaxed": 0.56}}, "stable_charge_at_the_conduction_edge,_before_any_hop": {"r²SCAN": "+1", "HSE06": "+1", "DD-PBE0": "+1", "HISS": "+1", "HSE06, relaxed": "+1"}, "those_methods_agree_on_it": true, "notes": ["In the second form at −1, the film doesn't go back once the defect is undone, but in r²SCAN stays 2.64 eV over where it began."], "note_on_the_runs": "A run of rough relaxations has up to four, with the time of all and the steps of the longest.", "run_times": ["rough r²SCAN relaxations of a search, in our DFT code, 54 runs (150 to 151 atoms): 122 to 1,788 s each on 4 vCPUs (AMD EPYC, Intel Xeon).", "relaxations with a learned potential, and not DFT, 2 runs (151 atoms): 5 s each on one shared H100.", "r²SCAN relaxation and single point, in our DFT code, 5 runs (150 to 151 atoms): 210 to 480 s each on 8 vCPUs (Intel Xeon).", "single points in HSE06, DD-PBE0, HISS, with the search for lower states, in our DFT code, 3 runs (151 atoms): 38 to 39 s each on one H100.", "HSE06 relaxation and single point, in our DFT code, 3 runs (151 atoms): 22 to 31 s each on one H100.", "r²SCAN force constants by finite differences, in our DFT code, 3 runs (151 atoms): 268 to 625 s each on 8 vCPUs (AMD EPYC, Intel Xeon).", "the molecule H₂ in each method, in our DFT code (2 atoms): 46 s on one H200.", "rough r²SCAN relaxations of a search, in our DFT code (150 atoms): 7 s on one H200.", "r²SCAN relaxation and single point, in our DFT code (150 atoms): 11 s on one H200.", "single points in HSE06, DD-PBE0, HISS, with the search for lower states, in our DFT code (150 atoms): 37 s on one H200.", "HSE06 relaxation and single point, in our DFT code (150 atoms): 18 s on one H200.", "single points in r²SCAN, HSE06, DD-PBE0, HISS, with the search for lower states, in our DFT code (150 atoms): 104 s on one H200.", "single points in HSE06, with the search for lower states, in our DFT code (150 atoms): 29 s on one H200."]}